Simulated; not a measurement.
{"formula": "CsBa2Ta3O10", "space_group": "P4/mmm", "property": "band gap", "method": {"name": "HSE06, without phonons or spin–orbit coupling, but for the values that name the coupling", "program": "dft", "known_error": "In our tests on 25 oxides of early transition metals to which it gave 2 to 4 eV, HSE06 missed the measured gap, mostly an edge of absorption, by 0.4 eV on average, and was usually too wide."}, "notes": ["The change that spin–orbit coupling makes to the gap is from HSE06 made self-consistent with it."], "structure": {"cell": {"a": 3.963, "c": 15.901}, "sites": [["Cs", "1a", 0, 0, 0], ["Ba", "2g", 0, 0, 0.3566], ["Ta", "1d", 0.5, 0.5, 0.5], ["Ta", "2h", 0.5, 0.5, 0.2109], ["O", "2e", 0, 0.5, 0.5], ["O", "2h", 0.5, 0.5, 0.1001], ["O", "2h", 0.5, 0.5, 0.376], ["O", "4i", 0, 0.5, 0.2357]], "relaxed_in": "r²SCAN", "starting_structure": "a calculated one, made by putting other elements into a structure from the Materials Project or the Crystallography Open Database and relaxing it with the learned potential PET-OMat"}, "values": {"band_gap_eV": 3.41, "gap_type": "indirect", "valence_top_at": "A", "conduction_bottom_at": "Z", "least_direct_gap_eV": 3.81, "least_direct_gap_at": "Γ", "band_gap_with_spin_orbit_eV": 3.4, "least_direct_gap_with_spin_orbit_eV": 3.72}, "ground_state": {"method": "r²SCAN", "program": "dft", "energy_above_hull_meV_per_atom": 0, "band_gap_eV": 2.47, "band_gap_with_spin_orbit_eV": 2.46, "magnetic_order": "none"}, "run_times": {"this_property": ["HSE06 single point with band energies, 2 runs (16 atoms): 11 s (36 k-points, bands at 4 k-points) and 11 s (18 k-points, bands at 1 k-point) on 16 vCPUs (AMD EPYC).", "HSE06+SOC single point with band energies (16 atoms, 18 k-points, bands at 1 k-point): 46 s on 16 vCPUs (AMD EPYC).", "Together these used 18 vCPU-minutes."]}}